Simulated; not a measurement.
{"formula": "LaRhPtSb2", "space_group": "P4/nmm", "property": "band gap", "method": {"name": "HSE06, without phonons or spin–orbit coupling", "program": "dft", "known_error": "In our tests HSE06 closed several narrow gaps, of up to 0.3 eV, and an optical one of 0.75 eV. A zero can also be false where the real crystal has a lower symmetry."}, "notes": ["The run keeps the crystal's symmetry, so it could miss a gap that needs orbitals or charges to order.", "An atomic sphere holds only a third to three quarters of a 4d or 5d ion's spin.", "The remaining notes are on the crystal's structure and ground state.", "The magnetic orders were compared without spin–orbit coupling, which is strong on Rh, and can change which is lowest."], "caution": "The crystal's structure or ground state is in some doubt; see the notes after the results.", "values": {"band_gap_eV": 0.0, "sizes_of_the_largest_moments_within_atomic_spheres_μB": {"Rh": 0.54}}, "structure": {"origin_choice": 2, "cell": {"a": 4.573, "c": 10.756}, "sites": [["La", "2c", 0.25, 0.25, 0.2369], ["Pt", "2c", 0.25, 0.25, 0.6307], ["Rh", "2a", 0.75, 0.25, 0], ["Sb", "2b", 0.75, 0.25, 0.5], ["Sb", "2c", 0.25, 0.25, 0.874]], "relaxed_in": "r²SCAN", "starting_structure": "a guess, made by putting other elements into a known structure and scaling its cell"}, "ground_state": {"method": "r²SCAN", "program": "dft", "energy_above_hull_meV_per_atom": 64, "band_gap_eV": 0.0, "band_gap_with_spin_orbit_eV": 0.0, "magnetic_order": "antiferromagnetic", "kind_of_order_is_decided_in_this_method": false}, "notes_on_the_results": {"notes": ["The remaining notes are on the crystal's structure and ground state.", "The magnetic order is undecided, since the lowest states are too close to rank with confidence. DFT often gives a metal weak moments that the real one lacks, so this one's may not be real."]}, "run_times": {"this_property": ["HSE06 single point with band energies (20 atoms, 36 k-points, bands at 6 k-points, spin-polarised): 79 s on 32 vCPUs (AMD EPYC).", "HSE06 single point (20 atoms, 36 k-points, spin-polarised): 68 s on 16 vCPUs (AMD EPYC).", "Together these used 60 vCPU-minutes."]}}